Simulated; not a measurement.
{"formula": "C8H7BF3K", "space_group": "Pca2_1", "property": "band gap", "method": {"name": "HSE06, without phonons or spin–orbit coupling, but for the values that name the coupling", "program": "dft"}, "notes": ["Coordinates of k are in the reciprocal axes of the conventional cell."], "values": {"band_gap_eV": 4.12, "gap_type": "direct", "valence_top_at": "Γ", "conduction_bottom_at": "Γ", "least_direct_gap_eV": 4.12, "band_gap_with_spin_orbit_eV": 4.12}, "structure": {"cell": {"a": 6.95, "b": 18.627, "c": 7.01}, "sites": [["K", "4a", 0.0643, 0.0756, -0.0245], ["B", "4a", 0.0318, 0.8967, -0.0155], ["C", "4a", 0.0025, 0.5557, 0.3133], ["C", "4a", 0.0167, 0.3052, 0.6608], ["C", "4a", 0.0334, 0.2345, 0.5715], ["C", "4a", 0.0766, 0.8241, 0.0951], ["C", "4a", 0.1206, 0.6775, 0.3003], ["C", "4a", 0.1298, 0.6086, 0.3754], ["C", "4a", 0.135, 0.4277, 0.6762], ["C", "4a", 0.1445, 0.3589, 0.6012], ["H", "4a", 0.01, 0.5019, 0.3722], ["H", "4a", 0.151, 0.2313, 0.4687], ["H", "4a", 0.1967, 0.8214, 0.1955], ["H", "4a", 0.221, 0.718, 0.3501], ["H", "4a", 0.236, 0.4682, 0.6285], ["H", "4a", 0.2367, 0.5964, 0.4835], ["H", "4a", 0.252, 0.3461, 0.4943], ["F", "4a", 0.061, 0.0507, 0.6054], ["F", "4a", 0.0986, 0.1143, 0.33], ["F", "4a", 0.1956, 0.9322, 0.9081]], "relaxed_in": "r²SCAN+rVV10", "starting_structure": "a measured one from the Crystallography Open Database"}, "ground_state": {"method": "r²SCAN+rVV10", "program": "dft", "energy_above_hull_meV_per_atom": 142, "band_gap_eV": 3.38, "magnetic_order": "none"}, "notes_on_the_results": {"notes": ["The conduction bands are as low at the zone-boundary point k = (0, 0.5, 0), to within 0.01 eV.", "Spin–orbit coupling doesn't change the gap in r²SCAN on this structure, and so is taken not to change HSE06's."], "on_the_method": {"known_error": "In our tests on ten ionic halides to which it gave 4 to 6 eV, HSE06 was 1.1 to 2.6 eV narrower than the measured band gap."}}, "run_times": {"this_property": ["HSE06 single point with band energies (80 atoms, 9 k-points, bands at 7 k-points): 49 s on 32 vCPUs (AMD EPYC).", "r²SCAN single point, 2 runs (80 atoms): 12 s (12 k-points) and 27 s (50 k-points) on 16 vCPUs (AMD EPYC).", "r²SCAN single point with band energies, 2 runs (80 atoms, 12 k-points): 14 s (bands at 8 k-points) and 28 s (bands at 33 k-points) on 16 vCPUs (AMD EPYC).", "r²SCAN+SOC single point with band energies (80 atoms, 12 k-points, with a search for the band edges over many further k-points): 5.3 min on 16 vCPUs (AMD EPYC).", "Together these used 2.2 vCPU-hours.", "Of these, the runs added for a study of the band edges with spin–orbit coupling (methods run: r²SCAN, r²SCAN+SOC) used 1.8 vCPU-hours.", "A calculation may also rest on runs that weren't added for it."]}}